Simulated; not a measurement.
{"formula": "Y4Pd2Ag", "space_group": "R-3m", "property": "relaxed structure and formation energy", "method": {"name": "r²SCAN", "program": "dft", "known_error": "On alloys and other crystals with few anions or none in our tests, it missed measured formation enthalpies by 0.05 eV per atom and volumes by 1.5% on average. Its competing phases and elements may have used any of our builds. Put on one zero, their energies agreed within 0.13 meV per atom in nine of ten, but about one magnetic run in fifty ended in another state."}, "notes": ["A learned potential took the relaxation's first steps, and DFT finished it. No distortion of lower symmetry was looked for, except any that an order of spins or orbitals brings, so the crystal may be unstable against one.", "The hull is built from a list of measured and predicted phases of these elements, in the same method. Most of those were relaxed by a learned potential and then loosely by DFT, which in a few left the potential's cell as it was.", "In our tests the cohesive energies of 22 transition metals missed by 0.4 eV per atom on average, and a compound carries its elements' errors in proportion.", "The states at the Fermi level are averaged over about 0.1 eV.", "A label such as Y1 counts that element's sites, in the structure's order.", "The formation energy is relative to hcp Y (ferromagnetic in r²SCAN, unlike the real metal; the moments lower that metal by about 40 meV per Y atom), fcc Pd (ferromagnetic in r²SCAN, unlike the real metal; the moments lower that metal by about 10 meV per Pd atom) and fcc Ag.", "Our list of phases has no other structure of this formula, so none was compared."], "values": {"formation_energy_eV_per_atom": -0.544, "energy_above_hull_meV_per_atom": 81, "cohesive_energy_eV_per_atom": 4.48, "band_gap_eV": 0.0, "states_at_fermi_level_per_eV_per_atom": 0.63, "unenhanced_sommerfeld_coefficient_mJ_per_K2_per_mol_of_atoms": 1.49, "density_g_per_cm3": 6.52, "volume_Å3_per_atom": 24.62, "magnetic_order": "none", "dimensions_of_bonding": 3, "is_polar": false, "nearest_neighbours_Å": {"Y–Pd": 2.95, "Y–Ag": 3.07}, "neighbours": {"Y1": "4 Pd (1 at 2.95 and 3 at 3.07 Å), 1 Ag at 3.08 Å and 6 Y (3 at 3.43 and 3 at 3.50 Å)", "Y2": "4 Pd (3 at 3.02 and 1 at 3.09 Å), 3 Ag at 3.07 Å and 6 Y (3 at 3.50 and 3 at 3.60 Å)", "Pd": "8 Y at 2.95 to 3.09 Å and 3 Ag at 3.50 Å", "Ag": "8 Y (6 at 3.07 and 2 at 3.08 Å) and 6 Pd at 3.50 Å"}, "lowest_mixture_of_other_formulas": [{"formula": "YPd", "space_group": "Cmcm", "share_of_atoms": 0.429, "formation_energy_eV_per_atom": -0.921, "structure_is_from": "the Materials Project"}, {"formula": "YAg", "space_group": "Pm-3m", "share_of_atoms": 0.286, "formation_energy_eV_per_atom": -0.323, "structure_is_from": "the Materials Project"}, {"formula": "Y3Pd", "space_group": "Pnma", "share_of_atoms": 0.286, "formation_energy_eV_per_atom": -0.481, "structure_is_from": "the Materials Project"}], "energy_above_that_mixture_meV_per_atom": 81}, "structure": {"cell": {"a": 4.977, "c": 24.103}, "sites": [["Y", "6c", 0, 0, 0.1278], ["Y", "6c", 0, 0, 0.3785], ["Pd", "6c", 0, 0, 0.2501], ["Ag", "3a", 0, 0, 0]], "relaxed_in": "r²SCAN", "before_relaxation": {"source": "a calculated one from the Alexandria database", "space_group": "R-3m", "cell": {"a": 5.002, "c": 24.239}, "sites": [["Y", "6c", 0, 0, 0.1279], ["Y", "6c", 0, 0, 0.3785], ["Pd", "6c", 0, 0, 0.2497], ["Ag", "3a", 0, 0, 0]]}}, "notes_on_the_results": {"notes": ["No lower state came from starting with parallel or opposed spins."]}, "run_times": {"relaxation_and_ground_state": ["The learned potential PET-MAD, first guess at the structure, which DFT may not use (7 atoms): 14 s on 4 vCPUs (AMD EPYC).", "r²SCAN single point, 17 runs: from 11 s (7 atoms, 64 k-points, spin-polarised) to 38 s (14 atoms, 98 k-points, spin-polarised, light settings) on 4 vCPUs (Intel Xeon), summing to 6.5 min.", "r²SCAN relaxation (7 atoms, 256 k-points, 5 steps): 21 s on 4 vCPUs (Intel Xeon).", "r²SCAN single point with band energies (7 atoms, 256 k-points, bands at 150 k-points): 24 s on 4 vCPUs (Intel Xeon).", "Together these used 30 vCPU-minutes."]}}